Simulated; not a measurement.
{"formula": "RbLiZn3O4", "space_group": "Cm", "property": "band gap", "method": {"name": "HSE06, without phonons or spin–orbit coupling, but for the values that name the coupling", "program": "dft", "known_error": "In our tests on 31 oxides and halides of Zn, Cd, Ga, In, Ge, Sn or Sb, HSE06's gap was nearly always narrower than the measured one, by 0.55 eV on average."}, "structure": {"cell": {"a": 11.563, "b": 3.375, "c": 8.158, "beta": 134.51}, "sites": [["Rb", "2a", 0, 0, 0], ["Li", "2a", 0.1829, 0, 0.8057], ["Zn", "2a", 0.3829, 0, 0.5567], ["Zn", "2a", 0.6364, 0, 0.4643], ["Zn", "2a", 0.8072, 0, 0.1599], ["O", "2a", 0.238, 0, 0.6252], ["O", "2a", 0.4084, 0, 0.1867], ["O", "2a", 0.6108, 0, 0.8232], ["O", "2a", 0.7809, 0, 0.3742]], "relaxed_in": "r²SCAN", "starting_structure": "a calculated one, made by putting other elements into a structure from the Materials Project or the Crystallography Open Database and relaxing it with the learned potential PET-OMat"}, "values": {"band_gap_eV": 3.43, "gap_type": "direct", "valence_top_at": "Γ", "conduction_bottom_at": "Γ", "least_direct_gap_eV": 3.43, "band_gap_with_spin_orbit_eV": 3.42}, "ground_state": {"method": "r²SCAN", "program": "dft", "energy_above_hull_meV_per_atom": 6, "band_gap_eV": 2.28, "magnetic_order": "none"}, "notes_on_the_results": {"notes": ["The gap with spin–orbit coupling is HSE06's, less the 0.01 eV that the coupling takes from the gap in r²SCAN on this structure."]}, "run_times": {"this_property": ["HSE06 single point with band energies (9 atoms, 81 k-points, bands at 4 k-points): 14 s on 16 vCPUs (AMD EPYC).", "r²SCAN+SOC single point with band energies (9 atoms, 81 k-points, with a search for the band edges over many further k-points): 15 s on 16 vCPUs (AMD EPYC).", "Together these used 7.7 vCPU-minutes.", "Of these, the runs added for a study of the band edges with spin–orbit coupling (methods run: r²SCAN+SOC) used 4.0 vCPU-minutes.", "A calculation may also rest on runs that weren't added for it."]}}